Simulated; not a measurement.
{"material": "amorphous SiO₂/largely crystalline HfO₂ with an oxide layer of 50% Gd and 50% Nb", "family": "dipole layers between amorphous silica and largely crystalline hafnia", "design": {"dopant": "Nb", "codopant": "Gd", "share": 50}, "added_cations_1e14_per_cm2": {"Gd": 3.63, "Nb": 3.63}, "method": "Learned potentials made this structure. NEP89 quenched the two films, and PET-MAD relaxed them, and then, with every mass set to 25 u, melted the middle of the stack at 5000 K, held it at 3200 K for 4.5 ps, cooled it to 1400 K in 9 ps and then to 100 K, and relaxed it. r²SCAN in VASP at 420 eV (PAW, Γ point, dipole correction) then relaxed it for up to 12 steps, towards 0.12 eV/Å. Atoms tagged 0 stayed where the potentials put them, and those tagged 2 moved as one body. A threshold shift is the vacuum step of a blank, which is the same stack with a layer of HfO₂, less this stack's. The learned potential is poor for open 4f shells, so it melted Y in place of Gd, and only the DFT relaxation tells the two apart. There Gd is trivalent, with its 4f electrons held in the core, so their levels are left out of the gap. Our DFT code has no PAW file of Eu, Gd or Yb with 4f in the core, so VASP calculated these cells. The undoped ones are our DFT code's.", "check_against_measurements": "This method missed its check: for six elements, differences between mean shifts were 0.32 V off, where 0.25 was allowed and predicting no change gives 0.44. That supports a large change's direction, and not its size. The other quantities are unchecked. Measured with Gd alone, in other stacks: about −0.35 V from a cap of unknown dose, though +0.11 V without the gate's silicon overlayer (Caraveo-Frescas et al., Applied Physics Letters, 2012). No measured shift was compared for Nb.", "limits": "There is no silicon channel, gate metal or fixed charge, and the layer was put at the interface by hand. The potentials have no explicit long-range electrostatics. PET-MAD's energies favour large dipoles more than r²SCAN's do, so it probably exaggerates differences between layers. The slab's free faces can set its gap. The melt's height is fixed by an assumed volume for each oxide, which the added thickness mostly repeats.", "note": "This is one small glass. Its step scatters from glass to glass by 0.6 to 1.2 V, depending on the layer, so only the mean of many is a prediction. A state's shares are of its weight inside VASP's PAW spheres, and another division would give other shares.", "zero_of_the_shifts": "The blank only adds HfO₂ to HfO₂, which should shift nothing, yet its vacuum step lies 0.26 ± 0.05 V from that of the stack with no layer, for an unknown cause. So the zero of these shifts is unsure by about that much, and those from the blank were mostly more negative than the measured ones. This layer's mean shift is negative from the blank and positive from the stack with no layer, so the calculation doesn't show which way it moves a threshold.", "threshold_shift_of_all_cells_V": {"mean": -0.213, "standard_error": 0.074, "cells": 127, "mean_from_the_stack_with_no_layer": 0.05}, "r2SCAN": {"vacuum_step_hafnia_less_silica_eV": -1.108, "slab_gap_eV": 3.068, "highest_filled_state_shares": {"Si": 0.0, "O": 0.95, "Hf": 0.05, "Gd": 0.0, "Nb": 0.0}, "lowest_empty_state_shares": {"Si": 0.01, "O": 0.12, "Hf": 0.02, "Gd": 0.0, "Nb": 0.84}, "threshold_shift_V": -0.498, "largest_force_left_eV_per_angstrom": 0.203, "dopants": {"Gd": {"effective_coordination_number": 5.42, "oxygen_bond_angstrom": 2.305, "share_of_its_oxygens_on_Si": 0.57, "share_of_its_oxygens_on_Hf": 0.43}, "Nb": {"effective_coordination_number": 4.57, "oxygen_bond_angstrom": 1.934, "share_of_its_oxygens_on_Si": 0.28, "share_of_its_oxygens_on_Hf": 0.61}}, "Si_O_Si_bridges": 40, "oxygens_on_one_Si": 16, "O_O_bonds": 0}, "structure_from_the_learned_potentials": {"cell_angstrom": [10.5, 10.5, 30.0], "elements": "Si Si O O Si O O Si O Si Si Si O O O O Si Si O O O O Si O O O O O Si O Si O O O O O Si O Si O Si O O O O O O O O O Si O Si Si Si Si O Si O O O O O Si Si O O O O O O Si O Hf O Hf O O O O O O O O O Hf O Hf Hf O O O O O O Hf Hf O Hf Hf O O O O O O Hf Hf O Hf Hf Hf O O Hf O Hf O O Hf O Hf O O Hf Hf O Hf O O O O O O Hf O O O O Hf O Hf O O O Gd O Nb O O O Gd Gd O O O O O O O Nb O O Gd Nb O Nb O", "tags": "011000010001101000101101010110100101011010111000000101110001111011010101222121111121211212211212111121122221112122212222222212112221112211221111111111111111111111111111", "positions_angstrom": [[4.136, 7.156, 6.55], [4.849, 10.101, 14.178], [7.643, 2.909, 11.447], [8.192, 3.64, 8.868], [0.783, 10.255, 6.202], [3.46, 0.611, 9.234], [5.888, 6.121, 8.768], [1.88, 5.832, 11.61], [10.328, 5.417, 8.146], [1.398, 2.364, 6.695], [1.23, 7.497, 6.121], [8.467, 5.606, 12.272], [5.676, 10.175, 12.748], [1.045, 3.868, 6.271], [2.74, 2.798, 10.378], [9.166, 0.664, 9.067], [3.33, 0.616, 7.626], [4.938, 7.411, 9.165], [5.781, 9.468, 15.351], [4.761, 0.127, 7.087], [0.548, 6.85, 15.209], [9.062, 4.794, 13.531], [5.347, 4.935, 7.746], [1.941, 3.342, 14.751], [4.253, 4.158, 8.655], [7.957, 6.253, 16.234], [7.31, 9.97, 7.303], [1.17, 6.422, 10.249], [9.177, 8.264, 11.008], [4.71, 5.647, 6.43], [8.71, 3.52, 10.371], [0.608, 2.029, 8.076], [0.932, 1.259, 5.566], [1.132, 0.676, 10.268], [3.703, 7.352, 8.108], [3.293, 5.176, 11.089], [5.804, 9.42, 7.371], [5.21, 3.531, 11.024], [6.752, 2.902, 19.074], [8.168, 1.87, 6.921], [10.497, 1.478, 9.466], [9.794, 10.191, 6.798], [4.585, 1.152, 14.683], [3.591, 9.025, 13.99], [6.794, 5.294, 12.275], [0.265, 6.257, 5.677], [1.03, 7.616, 7.75], [5.348, 8.243, 6.303], [2.071, 10.156, 7.22], [5.714, 8.797, 8.875], [7.937, 3.423, 7.294], [10.064, 2.671, 10.452], [8.584, 0.428, 7.545], [2.678, 1.188, 10.513], [3.872, 3.929, 10.224], [7.169, 9.489, 12.598], [6.418, 3.913, 7.118], [10.377, 4.962, 6.584], [2.784, 7.264, 5.693], [4.642, 7.456, 10.744], [7.747, 9.085, 11.119], [9.012, 5.008, 10.874], [5.901, 3.159, 13.546], [0.256, 6.779, 8.915], [6.376, 3.665, 12.107], [8.96, 7.112, 12.177], [2.973, 2.084, 6.997], [9.475, 7.608, 9.522], [0.846, 8.879, 5.35], [6.99, 3.833, 17.773], [8.918, 4.305, 6.34], [5.711, 2.349, 14.95], [3.584, 0.355, 24.586], [10.204, 7.353, 23.122], [6.07, 2.103, 22.822], [8.584, 5.473, 20.414], [6.068, 5.602, 22.829], [2.002, 6.181, 19.944], [6.812, 8.06, 13.375], [0.95, 6.231, 17.754], [4.306, 6.096, 18.615], [9.893, 0.378, 21.018], [0.819, 9.101, 22.83], [0.064, 2.181, 18.8], [0.816, 5.604, 22.835], [1.005, 4.552, 19.118], [3.19, 7.097, 16.233], [2.291, 2.104, 24.214], [3.818, 2.156, 20.46], [8.833, 3.852, 24.59], [8.793, 2.108, 22.626], [7.195, 9.092, 19.95], [6.199, 7.693, 17.299], [3.546, 2.11, 22.63], [2.514, 3.712, 20.193], [10.204, 3.853, 23.119], [0.907, 0.196, 18.225], [0.924, 9.488, 14.168], [9.676, 10.317, 14.682], [9.258, 2.174, 20.367], [6.069, 9.102, 22.827], [9.646, 7.221, 20.841], [10.175, 3.966, 20.889], [3.545, 9.101, 22.633], [3.582, 3.852, 24.588], [8.791, 5.602, 22.634], [2.29, 5.602, 24.219], [3.218, 9.507, 20.513], [9.769, 9.702, 18.627], [5.869, 7.84, 19.28], [2.29, 9.101, 24.217], [9.082, 9.097, 20.344], [8.833, 0.355, 24.58], [8.831, 7.353, 24.592], [7.539, 9.101, 24.215], [4.627, 7.372, 20.985], [10.207, 0.353, 23.113], [6.391, 3.852, 24.64], [3.541, 5.602, 22.632], [7.541, 2.104, 24.21], [3.581, 7.352, 24.587], [4.957, 0.353, 23.116], [6.394, 0.355, 24.64], [1.141, 3.851, 24.646], [9.84, 5.861, 16.573], [7.539, 5.601, 24.217], [1.575, 8.982, 16.882], [2.512, 7.429, 18.25], [1.144, 0.354, 24.64], [1.141, 7.355, 24.65], [6.391, 7.353, 24.642], [1.607, 8.872, 19.46], [4.655, 0.352, 21.035], [2.404, 0.766, 19.77], [4.953, 3.852, 23.115], [8.793, 9.099, 22.632], [7.566, 3.56, 20.388], [9.487, 5.0, 18.589], [0.819, 2.105, 22.827], [4.954, 7.351, 23.116], [2.212, 3.903, 17.542], [3.796, 5.476, 20.519], [4.083, 8.82, 18.872], [4.872, 3.888, 21.077], [5.241, 2.359, 19.077], [4.91, 6.946, 12.784], [7.874, 1.68, 18.907], [1.936, 8.085, 15.296], [7.118, 1.977, 15.581], [10.441, 9.086, 11.475], [10.045, 4.018, 15.851], [8.763, 2.408, 16.923], [5.748, 5.444, 16.918], [4.766, 3.341, 15.941], [10.063, 0.742, 16.399], [2.32, 1.19, 16.888], [2.405, 7.036, 12.612], [8.246, 10.428, 13.324], [5.672, 6.454, 14.927], [1.05, 4.695, 12.447], [6.91, 7.907, 15.48], [10.188, 2.028, 13.748], [6.961, 6.21, 19.683], [1.893, 9.262, 12.176], [2.861, 2.798, 16.266], [3.09, 0.512, 11.875], [0.172, 3.721, 13.925], [8.62, 8.782, 15.441]]}, "structure_after_r2SCAN": {"cell_angstrom": [10.5, 10.5, 30.0], "elements": "Si Si O O Si O O Si O Si Si Si O O O O Si Si O O O O Si O O O O O Si O Si O O O O O Si O Si O Si O O O O O O O O O Si O Si Si Si Si O Si O O O O O Si Si O O O O O O Si O Hf O Hf O O O O O O O O O Hf O Hf Hf O O O O O O Hf Hf O Hf Hf O O O O O O Hf Hf O Hf Hf Hf O O Hf O Hf O O Hf O Hf O O Hf Hf O Hf O O O O O O Hf O O O O Hf O Hf O O O Gd O Nb O O O Gd Gd O O O O O O O Nb O O Gd Nb O Nb O", "tags": "011000010001101000101101010110100101011010111000000101110001111011010101222121111121211212211212111121122221112122212222222212112221112211221111111111111111111111111111", "positions_angstrom": [[4.136, 7.156, 6.55], [4.863, 10.134, 13.871], [7.706, 2.916, 11.394], [8.192, 3.64, 8.868], [0.783, 10.255, 6.202], [3.46, 0.611, 9.234], [5.888, 6.121, 8.768], [1.867, 5.789, 11.575], [10.328, 5.417, 8.146], [1.398, 2.364, 6.695], [1.23, 7.497, 6.121], [8.49, 5.636, 12.182], [5.725, 10.356, 12.476], [1.045, 3.868, 6.271], [2.729, 2.832, 10.354], [9.166, 0.664, 9.067], [3.33, 0.616, 7.626], [4.938, 7.411, 9.165], [5.8, 9.532, 15.06], [4.761, 0.127, 7.087], [0.464, 6.664, 14.814], [9.054, 4.799, 13.438], [5.347, 4.935, 7.746], [1.963, 3.278, 14.497], [4.253, 4.158, 8.655], [8.002, 6.296, 16.0], [7.31, 9.97, 7.303], [1.219, 6.505, 10.24], [9.162, 8.29, 10.897], [4.71, 5.647, 6.43], [8.776, 3.538, 10.339], [0.608, 2.029, 8.076], [0.932, 1.259, 5.566], [1.163, 0.657, 10.231], [3.703, 7.352, 8.108], [3.325, 5.183, 11.106], [5.804, 9.42, 7.371], [5.239, 3.501, 10.954], [6.772, 2.887, 18.737], [8.168, 1.87, 6.921], [10.508, 1.46, 9.458], [9.794, 10.191, 6.798], [4.546, 1.172, 14.434], [3.724, 8.961, 13.594], [6.828, 5.312, 12.117], [0.265, 6.257, 5.677], [1.03, 7.616, 7.75], [5.348, 8.243, 6.303], [2.071, 10.156, 7.22], [5.714, 8.797, 8.875], [7.937, 3.423, 7.294], [10.119, 2.677, 10.429], [8.584, 0.428, 7.545], [2.69, 1.232, 10.506], [3.887, 3.935, 10.218], [7.149, 9.564, 12.331], [6.418, 3.913, 7.118], [10.377, 4.962, 6.584], [2.784, 7.264, 5.693], [4.466, 7.54, 10.69], [7.736, 9.098, 10.877], [9.086, 5.037, 10.799], [5.962, 3.204, 13.44], [0.256, 6.779, 8.915], [6.429, 3.684, 12.005], [8.936, 7.159, 12.088], [2.973, 2.084, 6.997], [9.453, 7.581, 9.445], [0.846, 8.879, 5.35], [7.139, 3.734, 17.403], [8.918, 4.305, 6.34], [5.754, 2.285, 14.761], [3.548, 0.419, 24.176], [10.168, 7.416, 22.713], [6.034, 2.167, 22.413], [8.57, 5.548, 20.034], [6.032, 5.666, 22.42], [1.959, 6.166, 19.516], [6.734, 8.144, 13.096], [1.127, 5.962, 17.255], [4.289, 6.115, 18.261], [9.89, 0.428, 20.643], [0.783, 9.165, 22.421], [0.01, 2.383, 18.45], [0.781, 5.667, 22.426], [0.992, 4.411, 18.728], [3.22, 6.999, 15.796], [2.255, 2.167, 23.805], [3.771, 2.185, 20.06], [8.797, 3.915, 24.182], [8.758, 2.172, 22.217], [7.147, 9.132, 19.623], [6.219, 7.787, 16.995], [3.511, 2.174, 22.221], [2.45, 3.733, 19.935], [10.168, 3.916, 22.71], [0.999, -0.041, 17.77], [1.041, 9.403, 13.792], [9.807, 10.268, 14.283], [9.259, 2.224, 20.03], [6.033, 9.166, 22.418], [9.592, 7.308, 20.467], [10.126, 4.037, 20.536], [3.509, 9.164, 22.224], [3.546, 3.916, 24.179], [8.755, 5.666, 22.225], [2.254, 5.665, 23.81], [3.211, 9.513, 20.092], [9.742, 9.76, 18.277], [5.853, 7.872, 18.94], [2.254, 9.165, 23.808], [9.029, 9.169, 19.99], [8.797, 0.419, 24.172], [8.795, 7.416, 24.183], [7.503, 9.165, 23.806], [4.59, 7.416, 20.603], [10.171, 0.417, 22.704], [6.356, 3.915, 24.231], [3.506, 5.666, 22.223], [7.505, 2.167, 23.802], [3.546, 7.416, 24.178], [4.921, 0.417, 22.707], [6.358, 0.418, 24.231], [1.106, 3.915, 24.237], [9.843, 5.775, 16.286], [7.503, 5.665, 23.808], [1.518, 8.795, 16.498], [2.517, 7.336, 17.826], [1.108, 0.417, 24.231], [1.105, 7.418, 24.241], [6.355, 7.417, 24.234], [1.618, 8.829, 19.032], [4.606, 0.398, 20.638], [2.39, 0.751, 19.338], [4.917, 3.916, 22.706], [8.757, 9.162, 22.223], [7.576, 3.62, 20.006], [9.536, 5.195, 18.294], [0.783, 2.168, 22.418], [4.918, 7.414, 22.707], [2.33, 3.64, 17.303], [3.717, 5.507, 20.15], [4.065, 8.796, 18.471], [4.826, 3.93, 20.676], [5.237, 2.406, 18.716], [4.843, 6.917, 12.75], [7.842, 1.603, 18.68], [1.891, 7.872, 14.823], [7.134, 1.748, 15.311], [10.442, 9.106, 11.327], [10.032, 3.891, 15.678], [8.81, 2.159, 16.651], [5.878, 5.434, 16.709], [4.863, 3.278, 15.766], [10.241, 0.586, 16.038], [2.429, 0.952, 16.521], [2.328, 6.95, 12.663], [8.302, 10.423, 13.023], [5.797, 6.417, 14.7], [1.006, 4.62, 12.263], [6.976, 7.964, 15.202], [10.159, 1.916, 13.545], [6.942, 6.202, 19.176], [2.03, 9.144, 11.758], [2.97, 2.601, 15.956], [3.082, 0.552, 11.867], [0.168, 3.63, 13.774], [8.721, 8.786, 15.101]]}, "run_times": ["melt and quench of 2 cells with the learned potential PET-MAD, 64 runs (168 atoms): 2,176 to 6,065 s each on 4 vCPUs (AMD EPYC, Intel Xeon).", "r²SCAN relaxation in VASP, 128 runs (168 atoms): 936 to 8,833 s each on 16 vCPUs (AMD EPYC, Intel Xeon).", "HSE06 single point in VASP, 4 runs (168 atoms): 1,689 to 2,091 s each on 16 vCPUs (AMD EPYC)."]}